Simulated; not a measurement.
{"conductor": "Ir (fcc)", "boundary": "Σ9 (114)[1-10] symmetric tilt boundary", "disorientation_deg": 38.9, "guest": "Mg", "series": ["The resistance that guests add to the Σ9 (114)[1-10] symmetric tilt boundary of Ir (fcc)", "The resistance that Mg adds to conductors' grain boundaries"], "method": "Landauer transmission at zero bias between two semi-infinite perfect crystals, from plane-wave PAW DFT in our DFT code, in r²SCAN, PBEsol, LAK (the meta-GGA of Lebeda, Aschebrock and Kümmel) and PBEsol+SOC (with spin–orbit coupling), all on one structure. The junction's potential comes from a slab of 117 atoms, with about 15 Å or more of each crystal, k-points that span 38 Å or more, a Gaussian smearing of 0.1 eV and no search for lower electronic states. Each crystal's potential comes from a bulk run of its own. The plane waves fade out smoothly around 570 eV in r²SCAN, 330 eV in PBEsol, 570 eV in LAK and 330 eV in PBEsol+SOC. The conductance per area, G, is averaged over the electrons' energies at 300 K, with the atoms at rest, and is summed over 498 inequivalent k-points in r²SCAN, which the program refined. With G₁ and G₂ the perfect crystals' ballistic conductances, the specific resistance is 1/G − (1/G₁ + 1/G₂)/2, a formula that takes the arriving electrons' directions to be randomised. 1 fΩ m² is 10⁻¹⁵ Ω m². Those sizes and methods are of the cell with 3.19 guests per nm². The clean boundary has the same cutoffs, in its own repeat.", "structure_found_by": "The clean boundary is flat, ordered and at 0 K. 18,417 trials on interatomic potentials, ranked by the learned potential PET-MAD, proposed its forms. r²SCAN relaxed the best in a periodic bicrystal, whose boundaries are about 12 Å apart, and this is the lowest that ended soundly, or the simplest that ties with it. It was then set between two perfect crystals at r²SCAN's lattice, which were held at the offset of that bicrystal's grains, and r²SCAN relaxed the 23 Å between them again, in a slab with about 7 Å or more of each. At 0.8 guests per nm², a learned potential proposed the guest's sites, r²SCAN relaxed 7 of them, and the lowest sound one was taken. Each denser cell starts from that site in a smaller repeat, with no new search, so it needn't be the lowest form at its coverage, and whether it would form wasn't calculated. Every cell was relaxed as a bicrystal with guests at one of its two boundaries, whose grains could part and slide, and then between perfect crystals as the clean one was. The guests are an ordered array, and not a random one. The dilute guest had no moment over 0.1 μB, so no cell has spin.", "tests": "On 15 ordered grain boundaries in 11 conductors, 25 Å of each crystal in the slab changed the resistance by at most 0.5%. Relaxing a region about 10 Å thicker around each of those boundaries changed its resistance by at most 2%. As a second code, SIESTA with TBtrans repeated 200 of our smaller ordered boundaries in PBEsol, on the same structures and by the same formula. Of those, 95 had a guest, and 183 were drawn at random. It gave no result on 2 more. Our DFT code's whole resistance differed from SIESTA's by a median 1.3%, and by at most 20%. In seven null tests, in which the guest was the host's own atom in a shaken supercell, the resistance came within 1.5% of the clean boundary's, and our margin for a real change is twice that. Without the refined run, what the guests add in the main method moved by a median 0.2% of the clean boundary's resistance, and by at most 3%, in 51 cells of 19 cases. A null test at copper's coherent twin was then 3.6% off, so without that run the margin is 7% at a boundary that reflects under a tenth.", "lab_check": "We found no usable measurement of what a known amount of an impurity adds to a boundary's resistance. On elemental metals' clean boundaries this method missed its lab check, as in earlier studies, since real polycrystals resisted up to several times as much.", "doubts": ["Some of these results are doubtful; see the notes after them."], "the_dilute_site": {"about": "In r²SCAN, PBEsol and RPBE, on r²SCAN's structures, scaled to each method's lattice, at a fixed length and at 0 K. A negative energy favours the boundary over the guest's lowest site in the bulk. In 20 tests, twice the area moved such an energy by about 0.04 eV on average (3 to 6% of the mean size), and by 0.2 eV at most. The lab check above isn't of these energies.", "sort": "in place of Ir", "distance_from_the_boundary's_plane_A": 1.96, "segregation_energy_eV": {"r²SCAN": -0.73, "PBEsol": -0.79, "RPBE": -0.75}}, "by_coverage": [{"guests_per_nm2": 0.8, "guests'_spacing_along_their_rows_and_between_those_A": [10.9, 11.5], "doubts": ["Some of these results are doubtful; see the notes after them."], "results": {"r²SCAN": {"specific_resistance_fOhm_m2": 0.586, "conductance_per_fOhm_m2": 0.9295, "perfect_crystal's_ballistic_conductance_per_fOhm_m2": 2.04, "percent_of_channels_reflected": 54.5, "program's_estimate_of_the_k_sum's_error_in_the_conductance_percent": 0.6}, "PBEsol": {"specific_resistance_fOhm_m2": 0.578, "conductance_per_fOhm_m2": 0.9404, "perfect_crystal's_ballistic_conductance_per_fOhm_m2": 2.06, "percent_of_channels_reflected": 54.4, "program's_estimate_of_the_k_sum's_error_in_the_conductance_percent": 0.7}, "LAK": {"specific_resistance_fOhm_m2": 0.608, "conductance_per_fOhm_m2": 0.9052, "perfect_crystal's_ballistic_conductance_per_fOhm_m2": 2.01, "percent_of_channels_reflected": 55.0, "program's_estimate_of_the_k_sum's_error_in_the_conductance_percent": 0.6}, "PBEsol+SOC": {"specific_resistance_fOhm_m2": 0.626, "conductance_per_fOhm_m2": 0.8772, "perfect_crystal's_ballistic_conductance_per_fOhm_m2": 1.94, "percent_of_channels_reflected": 54.9, "program's_estimate_of_the_k_sum's_error_in_the_conductance_percent": 0.7}}, "clean_boundary's_specific_resistance_fOhm_m2": {"r²SCAN": 0.55, "PBEsol": 0.543, "LAK": 0.57, "PBEsol+SOC": 0.584}, "added_resistance_fOhm_m2": {"r²SCAN": 0.036, "PBEsol": 0.035, "LAK": 0.038, "PBEsol+SOC": 0.041}, "added_as_percent_of_the_clean": {"r²SCAN": 7, "PBEsol": 6, "LAK": 7, "PBEsol+SOC": 7}, "agreement": "All 4 methods with a value have it raise the resistance, by 6% to 7%.", "in_r²SCAN": {"guest's_neighbours_within_1.25_times_its_shortest_bonds_A": {"Ir": [2.7, 2.75, 2.75, 2.76, 2.76, 2.86, 2.86, 2.87, 2.9, 2.99, 2.99, 3.22, 3.22]}, "widening_over_the_clean_boundary_A": 0.0, "grains'_slide_from_the_start_A": 0.02, "largest_change_in_a_distance_under_3.5_A_from_the_start_A": 0.03, "guest's_Bader_charge_e": 1.66}, "notes_on_the_results": {"doubts": ["In r²SCAN and PBEsol and LAK and PBEsol+SOC this cell or the clean one lacks the second, refined self-consistent run, so their difference is less sure."]}}, {"guests_per_nm2": 3.19, "guests'_spacing_along_their_rows_and_between_those_A": [2.7, 11.5], "doubts": ["Some of these results are doubtful; see the notes after them."], "results": {"r²SCAN": {"specific_resistance_fOhm_m2": 0.863, "conductance_per_fOhm_m2": 0.7403, "perfect_crystal's_ballistic_conductance_per_fOhm_m2": 2.05, "percent_of_channels_reflected": 63.9, "program's_estimate_of_the_k_sum's_error_in_the_conductance_percent": 0.8}, "PBEsol": {"specific_resistance_fOhm_m2": 0.842, "conductance_per_fOhm_m2": 0.7545, "perfect_crystal's_ballistic_conductance_per_fOhm_m2": 2.07, "percent_of_channels_reflected": 63.5, "program's_estimate_of_the_k_sum's_error_in_the_conductance_percent": 0.9}, "LAK": {"specific_resistance_fOhm_m2": 0.906, "conductance_per_fOhm_m2": 0.7138, "perfect_crystal's_ballistic_conductance_per_fOhm_m2": 2.02, "percent_of_channels_reflected": 64.7, "program's_estimate_of_the_k_sum's_error_in_the_conductance_percent": 0.9}, "PBEsol+SOC": {"specific_resistance_fOhm_m2": 0.894, "conductance_per_fOhm_m2": 0.7105, "perfect_crystal's_ballistic_conductance_per_fOhm_m2": 1.95, "percent_of_channels_reflected": 63.5, "program's_estimate_of_the_k_sum's_error_in_the_conductance_percent": 0.8}}, "clean_boundary's_specific_resistance_fOhm_m2": {"r²SCAN": 0.55, "PBEsol": 0.543, "LAK": 0.57, "PBEsol+SOC": 0.584}, "added_resistance_fOhm_m2": {"r²SCAN": 0.313, "PBEsol": 0.299, "LAK": 0.336, "PBEsol+SOC": 0.31}, "added_as_percent_of_the_clean": {"r²SCAN": 57, "PBEsol": 55, "LAK": 59, "PBEsol+SOC": 53}, "agreement": "All 4 methods with a value have it raise the resistance, by 53% to 59%.", "in_r²SCAN": {"guest's_neighbours_within_1.25_times_its_shortest_bonds_A": {"Mg": [2.72, 2.72], "Ir": [2.77, 2.78, 2.9, 2.9, 2.91, 2.91, 2.94, 2.97, 2.97, 3.09, 3.09]}, "widening_over_the_clean_boundary_A": -0.04, "grains'_slide_from_the_start_A": 0.3, "largest_change_in_a_distance_under_3.5_A_from_the_start_A": 0.48, "guest's_Bader_charge_e": 1.63}, "notes_on_the_results": {"doubts": ["In r²SCAN and PBEsol and LAK and PBEsol+SOC this cell or the clean one lacks the second, refined self-consistent run, so their difference is less sure."]}}], "the_boundary": {"about": "In r²SCAN, for the clean boundary in the periodic bicrystal. A bond joins atoms within 3.28 Å. An atom is disturbed if its neighbours lie, as a root mean square, over a tenth of the shortest bond from their places in either grain.", "lattice_constants_A": [3.845, 3.845, 3.845], "energy_J_m2": 1.63, "excess_volume_A3_per_A2": 0.31, "repeat's_area_A2": 31.4, "the_boundary's_plane_is": "no mirror or glide plane", "disturbed_atoms_per_nm2": 38.3, "net_bonds_missing_per_nm2": 19.1, "shortest_distances_A": {"bicrystal": {"Ir–Ir": 2.56}, "bulk": {"Ir–Ir": 2.72}}}, "structure_at_3.19_guests_per_nm2": {"guest's_place_among_the_atoms_between_counted_from_0": 21, "repeat_in_the_plane_A": [[2.7188, 0.0, 0.0], [0.0, 11.5349, 0.0]], "lower_crystal": {"fills_the_heights_below_A": 0.02, "vectors_A": [[-2.7188, 0.0, 0.0], [0.0, -11.5349, 0.0], [1.3594, -4.4858, 0.4531]], "atoms_A": [["Ir", 2.04, 1.352, 5.684]]}, "atoms_between_A": [["Ir", 2.04, 9.042, 0.258], ["Ir", 0.68, 4.556, 0.697], ["Ir", 2.04, 0.065, 1.157], ["Ir", 0.68, 7.121, 1.61], ["Ir", 2.04, 2.628, 2.045], ["Ir", 0.68, 9.691, 2.538], ["Ir", 2.04, 5.194, 2.951], ["Ir", 0.68, 0.715, 3.418], ["Ir", 2.04, 7.765, 3.886], ["Ir", 0.68, 3.26, 4.301], ["Ir", 2.04, 10.324, 4.794], ["Ir", 0.68, 5.83, 5.197], ["Ir", 2.04, 1.33, 5.714], ["Ir", 0.68, 8.436, 6.169], ["Ir", 2.04, 3.917, 6.533], ["Ir", 0.68, 10.969, 7.092], ["Ir", 2.04, 6.498, 7.456], ["Ir", 0.68, 1.939, 7.943], ["Ir", 2.04, 9.063, 8.482], ["Ir", 0.68, 4.561, 8.682], ["Ir", 0.68, 7.052, 9.712], ["Mg", 2.04, 0.043, 9.667], ["Ir", 2.04, 2.776, 10.102], ["Ir", 0.68, 9.325, 10.902], ["Ir", 0.68, 4.909, 11.232], ["Ir", 0.68, 1.57, 11.988], ["Ir", 2.04, 7.039, 12.091], ["Ir", 2.04, 10.886, 12.521], ["Ir", 2.04, 3.893, 13.2], ["Ir", 0.68, 8.754, 13.635], ["Ir", 2.04, 1.477, 14.247], ["Ir", 0.68, 5.993, 14.416], ["Ir", 2.04, 10.514, 15.134], ["Ir", 0.68, 3.436, 15.493], ["Ir", 2.04, 7.892, 15.853], ["Ir", 0.68, 0.882, 16.458], ["Ir", 2.04, 5.366, 16.765], ["Ir", 0.68, 9.824, 17.298], ["Ir", 2.04, 2.811, 17.774], ["Ir", 0.68, 7.279, 18.156], ["Ir", 2.04, 0.223, 18.686], ["Ir", 0.68, 4.738, 19.068], ["Ir", 2.04, 9.195, 19.551], ["Ir", 0.68, 2.156, 20.018], ["Ir", 2.04, 6.644, 20.438], ["Ir", 0.68, 11.115, 20.926], ["Ir", 2.04, 4.083, 21.354], ["Ir", 0.68, 8.556, 21.822], ["Ir", 2.04, 1.509, 22.27], ["Ir", 0.68, 5.998, 22.709], ["Ir", 2.04, 10.479, 23.18]], "upper_crystal": {"fills_the_heights_above_A": 23.401, "vectors_A": [[2.7188, 0.0, 0.0], [0.0, 11.5349, 0.0], [-1.3594, 4.4858, 0.4531]], "atoms_A": [["Ir", 0.68, 9.839, 17.284]]}}, "notes_on_the_results": {"doubts": ["Few or none of the search's random starts led straight to this form, so a lower one may well exist."]}, "run_times": ["r²SCAN relaxation between two leads, in our DFT code (81 atoms): 20 s on one H200.", "r²SCAN relaxation of a bicrystal and its third vector, in our DFT code, 2 runs (200 atoms): 287 to 382 s each on 32 vCPUs (AMD EPYC).", "r²SCAN relaxation between two leads, in our DFT code, in which at least one calculation stopped for want of memory: 633 s on 32 vCPUs (AMD EPYC 9755).", "r²SCAN relaxation between two leads, in our DFT code (324 atoms): 62 s on one H100.", "r²SCAN transmission in our DFT code (468 atoms): 1,678 s on one H100.", "PBEsol transmission in our DFT code (468 atoms): 798 s on one H100.", "LAK transmission in our DFT code (468 atoms): 2,072 s on one H100.", "transmission in our DFT code, with no result as it ran out of memory: 190 s on one H100.", "PBEsol+SOC transmission in our DFT code, in which at least one calculation stopped for want of memory: 4 s on 32 vCPUs (AMD EPYC 9755).", "PBEsol+SOC transmission in our DFT code, 3 runs (117 to 468 atoms): 280 to 7,410 s each on one H100.", "r²SCAN transmission in our DFT code, 2 runs (117 atoms): 1,499 to 1,799 s each on 32 vCPUs (Intel Xeon).", "PBEsol transmission in our DFT code, 2 runs (117 atoms): 811 to 1,664 s each on 32 vCPUs (AMD EPYC, Intel Xeon).", "LAK transmission in our DFT code, 2 runs (117 atoms): 1,173 to 1,402 s each on 32 vCPUs (AMD EPYC, AMD EPYC 9755).", "r²SCAN relaxation of a bicrystal and its third vector, in our DFT code, 2 runs (50 atoms): 133 to 148 s each on 16 vCPUs (AMD EPYC, Intel Xeon).", "r²SCAN relaxation between two leads, in our DFT code (81 atoms): 166 s on 32 vCPUs (AMD EPYC)."]}